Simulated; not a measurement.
{"title": "A matched pair for the selective deposition of GeSn: SnCl₄, with no inhibitor, on bare Ge and on SiO₂", "precursor": "SnCl₄ [tin tetrachloride]", "series": ["Selective deposition: SnCl₄ [tin tetrachloride], with no inhibitor, on two surfaces. The first is each member in turn, and the second is amorphous SiO₂ with 4.1 OH per nm²", "Selective deposition: each precursor, with no inhibitor, on two surfaces. The first is bare Ge(100), with buckled dimers (p(2×2)), and the second is amorphous SiO₂ with 4.1 OH per nm²"], "method": "Plane-wave PAW DFT, on periodic slabs. Learned potentials quenched any glass and proposed the poses and paths, and r²SCAN+rVV10 refined the lowest, so it gives the structures, bond lengths and charges. The other functionals' energies are single points on those structures, with hybrids only where the slab has a gap. A lower pose or path may exist, and only a few sorts of first reaction were searched.", "known_errors": "Such calculations failed our test of whether they predict a measured selectivity. A kinetic rule, which we fixed beforehand, turned their energies into a call of growth on one surface, on the other, or with no selectivity. It was right for 22 of 50 published cases (44%), where always saying “no selectivity” is right for 25. Of the 25 selective cases it got 6 and had 3 backwards, and it called 9 of the other 25 selective. Where all the functionals agreed it was right for 19 of 38. On 24 further cases it got 11, as does that same guess. This tests the slabs, the energies and that rule together, and says nothing of any one energy's accuracy. The simpler comparisons of rates that are given here weren't tested themselves, and neither they nor the methods' agreement should be read as a forecast of whether or where a film grows. Each surface is one small, ideal patch, which is taken to stay as it is. A rate is that of the most reactive site that was found, however scarce, so a face with few such sites can seem as reactive as one with many. Steps, grain boundaries, dirt, later reactions, the precursor's decomposition in the gas and the growth of nuclei are left out, so a ratio of first steps' rates isn't a film's selectivity. This method's transition states missed our check against measurements: r²SCAN+rVV10 put 18 of 19, mostly of small molecules on silicon and metals, lower against the gas than experiments do, and was off by 0.38 eV on average (76% of their mean size, or 3.7 decades in a rate at 250 °C), and rev-vdW-DF2 by 0.30 eV (59%). A second check judged r²SCAN+rVV10's mean errors by pass marks that we fixed beforehand. Its measurements are mostly of small molecules, and its desorptions mostly of weakly bound ones, near 200 K. The 55 free-energy barriers to desorption from metals were 22% off, mostly too high, which passes, but is no better than guessing one value for all (rev-vdW-DF2 was 30% off, mostly too low, and misses). Without Au and Ag r²SCAN+rVV10's error is 32%, which would miss. The 31 on bare oxides and graphite were 18% off, which passes (rev-vdW-DF2 was 29% off, and misses). The 20 prefactors of desorption were 1.5 decades off, mostly too high, which only just passes, but is no better than guessing one value for all. The 16 free-energy barriers to a first reaction on metals were 26% off, mostly too low, which misses (rev-vdW-DF2 was 26% off, mostly too low, and misses). The 14 free-energy barriers to a layer's decomposition on metals were 51% off, mostly too high, which misses, and is no better than guessing one value for all (rev-vdW-DF2 was 50% off, and misses). The worst was four times too high, in a perfect layer that left its fragments no free site, and 3 more layers gave no value. The 10 chances that a precursor reacts at a collision were 4.2 decades off, too high in 8, which misses, and is no better than guessing one value for all (rev-vdW-DF2 was 4.0 decades off, too high in 8, and misses). About half of those references are our estimates from the dose that saturates a face, whereas the calculation is for its best site. The 12 chances that H₂ or CH₄ reacts at a collision with a metal were 1.6 decades off, too high in 12, which passes (rev-vdW-DF2 was 1.0 decades off, too high in 10, and passes). The 43 full layers' densities were 27% off, which misses. On metals the outcome was right for 42 of 43 molecules that react on heating, and 18 of 27 that leave whole, which misses. Another 5 of its slowest cases hadn't ended. No rate was checked for a precursor of Mo, Ru or Hf, on a native oxide, or for any precursor on a layer. The SiO₂ slab isn't in its lowest form. The values here count from the slab as it was prepared, unless they say otherwise.", "definitions": "Energies are electronic ones, in eV, with no zero-point term. A binding energy, a top and a reaction energy count from the surface and the molecule apart, and are negative where they lie lower. A reaction's top is its highest saddle, or what stands in for one, and its products may lie higher still. Its barrier is that top above the whole molecule's bound state, as it's given. No barrier was searched between that state and the gas or a path's start, so the desorption barrier is taken as the binding's size. A reaction's values are those of the site where its path was followed, and its product may lie lower at another. A table of the fastest reaction's rates takes each method's own fastest at each temperature. A star marks what is bound to the surface, and ·H a molecule or ligand that has taken up a hydrogen.", "rates": {"about": "Rates are by transition-state theory, from each named method's energies on r²SCAN+rVV10's structures, with a value for each temperature. The spread is the range of the methods' logarithms. rev-vdW-DF2 and optB88-vdW are close kin, so their agreement shows little. Gases are ideal, with their translation, rigid rotation, symmetry number and spin. Calculated vibrations are r²SCAN+rVV10's harmonic ones, of the whole molecule and of the surface's light atoms that it engages. A small imaginary one counts as real, and any under 50 cm⁻¹ is raised to that. Estimated vibrations come from a rule of ours, which turns a gas's rigid motions into soft vibrations and is fitted to calculated ones, so their prefactors are only typical ones. On 919 calculated states, most of them outside that fit, it misses the free energy's thermal part by 12% on average (about 13-fold in a rate at 280 °C), and by far more with bulky ligands, so it's shifted to match a like calculated state where there is one. Every site is taken to cover 0.2 nm², to match the calculated one, to ignore its neighbours and to trap each molecule that strikes it while it's empty. Desorption follows from that by detailed balance. “At once” marks a constant over kT/h, about 10¹³ s⁻¹, where this theory fails and no spread is given. A reaction's rate is how fast an unreacted site is converted for good, if that were its only reaction. A product can fall back until its by-product leaves, or until a further step uses it up, which is assumed to take a second. Only the time that a site spends unreacted is counted, so a rate can exceed that step's. The rate includes the wait for a molecule, so it can't exceed the collisions, and methods that all reach that limit may still differ on the barrier. Tunnelling, other conformers and a weakly bound molecule's free gliding are left out, so the spread isn't the whole error. These are single steps on an ideal face, and not rates of growth.", "celsius": [250, 400, 550], "pressures_Pa": {"precursor": 10}}, "surfaces": {"bare Ge": {"is": "bare Ge(100), with buckled dimers (p(2×2))", "note": "The p(2×2) buckling stands in for the real face's closely related c(4×2).", "slab's_band_edges_from_the_vacuum_eV": {"r²SCAN+rVV10": {"highest_filled": -5.0, "lowest_empty": -4.58}, "HSE06-D3(BJ)": {"highest_filled": -5.1, "lowest_empty": -4.34}}}, "SiO₂": {"is": "amorphous SiO₂ with 4.1 OH per nm²", "note": "This is one patch of 1.5 nm² of one glass, whose sites differ from each other and from other patches'. It has strained small rings, and hollows about 5 Å deep.", "slab's_band_edges_from_the_vacuum_eV": {"r²SCAN+rVV10": {"highest_filled": -8.15, "lowest_empty": -1.93}, "HSE06-D3(BJ)": {"highest_filled": -9.09, "lowest_empty": -1.75}}}}, "precursor_on_the_clean_surfaces": {"bare Ge": {"cell": "1.28 nm², 72 atoms before the gas, 2×2 k-points and 510 eV", "doubts": ["Scissions were searched for within a row of dimers. One across the trough between two rows is given only if a pose fell that way, and its top might be lower, as one molecule's was by 0.25 eV.", "Some of these results are doubtful; see the notes after them."], "whole_molecule": "No adsorbed state in which it stays whole is given.", "fastest_reaction_by_r²SCAN+rVV10_at_400_C": {"equation": "SnCl₄ → SnCl₃* + Cl* (one of its paths)", "doubts": ["Some of these results are doubtful; see the notes after them."], "sort": "scission of its Sn–Cl bond", "lengths_at_its_top_Å": {"Sn–Cl, parting": 4.86, "Sn–Ge, forming": 4.05, "Cl–Ge, forming": 2.44}, "vibrations": "calculated", "notes_on_the_results": {"doubts": ["Its saddle is that of one stage of the reaction, and wasn't joined to the reactants and the product, so a higher one may lie on the way."]}}, "log10_rate_of_the_fastest_reaction_per_site_per_second": {"r²SCAN+rVV10": [4.2, 4.1, 4.1], "rev-vdW-DF2": [4.2, 4.1, 4.0], "optB88-vdW": [4.2, 4.1, 4.1], "HSE06-D3(BJ)": [4.2, 4.1, 4.1], "spread": [0.0, 0.0, 0.1]}, "other_reactions": [{"equation": "SnCl₄ → SnCl₃* + Cl* (one of its paths)", "notes_on_the_results": {"doubts": ["No barrier was found."]}}], "notes_on_the_results": {"doubts": ["No bound state is given, since the lowest pose that seemed whole has one or more of its halogens bonded to the face, and so has reacted."]}}, "SiO₂": {"cell": "1.45 nm², 101 atoms before the gas, 1×1 k-points and 540 eV", "whole_molecule": {"held_by": "1 hydrogen bond between its Cl and the face's H", "shortest_distances_Å": {"its Cl to the face's H": 2.41}, "bader_charge_of_the_bound_molecule_e": 0.02, "binding_energy_eV": {"r²SCAN+rVV10": -0.7, "rev-vdW-DF2": -0.6, "optB88-vdW": -0.87, "HSE06-D3(BJ)": -0.83, "ωB97M-V": -0.75, "spread": "0.27 eV (39%)"}, "vibrations": "calculated", "desorption": {"log10_prefactor_per_second_at_400_C": 15.9, "log10_rate_constant_per_second": {"r²SCAN+rVV10": [10.5, 11.8, 12.5], "rev-vdW-DF2": [11.5, 12.5, 13.1], "optB88-vdW": [8.9, 10.5, 11.5], "HSE06-D3(BJ)": [9.3, 10.8, 11.7], "ωB97M-V": [10.1, 11.5, 12.2], "spread": [2.6, 2.0, 1.6]}}}, "fastest_reaction_by_r²SCAN+rVV10_at_400_C": {"equation": "O–H* + SnCl₄ → O–SnCl₃* + HCl", "sort": "exchange of its Cl with the face's O–H", "lengths_at_its_top_Å": {"O–H, parting": 1.21, "H–Cl, forming": 1.56, "Sn–O, forming": 1.98}, "barrier_eV": {"r²SCAN+rVV10": 0.72, "rev-vdW-DF2": 0.76, "optB88-vdW": 0.89, "HSE06-D3(BJ)": 0.88, "ωB97M-V": 0.91, "spread": "0.19 eV (26%)"}, "reaction_energy_with_the_by_product_in_the_gas_eV": {"r²SCAN+rVV10": 0.31, "rev-vdW-DF2": 0.33, "optB88-vdW": 0.17, "HSE06-D3(BJ)": 0.22, "ωB97M-V": 0.25, "spread": "0.16 eV (52%)"}, "the_same_with_the_product_settled_to_a_lower_form_which_the_rates_do_not_use_eV": {"r²SCAN+rVV10": 0.16, "rev-vdW-DF2": 0.34, "optB88-vdW": 0.2, "HSE06-D3(BJ)": 0.22, "ωB97M-V": 0.13, "spread": "0.21 eV (131%)"}, "desorption_barrier_of_the_by_product_eV": {"r²SCAN+rVV10": 0.36, "rev-vdW-DF2": 0.28, "optB88-vdW": 0.3, "HSE06-D3(BJ)": 0.31, "ωB97M-V": 0.28, "spread": "0.08 eV (22%)"}, "vibrations": "calculated", "log10_prefactor_per_second_at_400_C": 11.8, "notes_on_the_results": {"doubts": ["A path with a saddle 0.21 eV lower was passed over, for its poorer product or its other stages."]}}, "log10_rate_of_the_fastest_reaction_per_site_per_second": {"r²SCAN+rVV10": [-0.1, -0.2, -0.2], "rev-vdW-DF2": [-1.4, -1.1, -1.0], "optB88-vdW": [-0.1, -0.2, -0.1], "HSE06-D3(BJ)": [-0.4, -0.4, -0.3], "ωB97M-V": [-1.5, -1.3, -1.1], "spread": [1.4, 1.1, 1.0]}}}, "comparison": {"about": "These are calculated steps on ideal slabs, and no forecast of whether or where a film grows, even where the methods agree. A rule that we built on such steps called 22 of 50 published cases of selective deposition rightly (44%), where always saying “no selectivity” gets 25. What follows comes from the same states as the rates above. The precursor's uptake is how often an empty site gains it for at least a second. Where the bound molecule stays that long, every collision is assumed to count, less any that a calculated saddle before that state turns back. Otherwise it's the collisions times the chance of its likeliest reaction that leaves its central atom there. It has a range where a product can fall back or carry that atom off, or where the whole molecule, if it ignored its neighbours, would fill most sites but leaves within a second, as the further step that uses that state up takes a second or no time. Where r²SCAN+rVV10 has a by-product leave within that second, its calculated exit is the further step, and gives no range.", "log10_of_the_precursor's_uptake_on_bare Ge_over_that_on_SiO₂": {"r²SCAN+rVV10": [4.3, 4.3, 4.2], "rev-vdW-DF2": [5.5, 5.2, 5.0], "optB88-vdW": [4.2, 4.3, 4.2], "HSE06-D3(BJ)": [4.6, 4.5, 4.4], "spread": [1.3, 0.9, 0.8]}, "at_400_C": "By r²SCAN+rVV10, on bare Ge the precursor is taken up by reacting (SnCl₄ → SnCl₃* + Cl* (one of its paths)), at about 10^4 s⁻¹. On bare Ge part of that reaction's way has no calculated top, so the rate may be too high. On SiO₂ the precursor is taken up by reacting (O–H* + SnCl₄ → O–SnCl₃* + HCl), at about 10^0 s⁻¹. On SiO₂ that reaction may have an easier way than the one that is given, so the rate may be too low. Its calculated uptake is at least tenfold faster on bare Ge by all 4 methods."}, "run_times": {"about": "Measured hours of all the calculations that this pair draws on, most of which other records share. A card is a GPU.", "programs": ["dft", "dft", "PET-MAD-S 1.6.0", "simple-dftd3 1.7"], "r²SCAN+rVV10": {"core_hours": 126.63}, "rev-vdW-DF2": {"core_hours": 5.7}, "optB88-vdW": {"core_hours": 6.05}, "HSE06-D3(BJ)": {"core_hours": 37.43}, "ωB97M-V": {"core_hours": 32.45, "card_hours": 0.01}, "searches, and other runs": {"core_hours": 45.95, "card_hours": 0.06}}}